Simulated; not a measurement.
{"formula": "Zr8VSn2", "space_group": "Immm", "property": "plasma frequency and Fermi velocity", "method": {"name": "r²SCAN", "program": "The DFT code and BoltzTraP2 26.3.1", "known_error": "In our tests on 28 metals, its plasma frequencies missed the measured ones by 13% in the median and were mostly too high, most of all in the magnets Fe and FeSn, at 1.7 and 2.6 times the measured."}, "notes": ["BoltzTraP2 interpolated the bands from 392 irreducible k-points. The sums over the Fermi surface are at 300 K, without spin–orbit coupling. The plasma frequency is Drude's, unscreened. All electrons are taken to have one mean free path λ, which isn't calculated. Correlations that make electrons heavier are left out.", "These are the figures of the magnetic order that is given, and can change much with that order.", "The remaining notes are on the crystal's structure and ground state.", "r²SCAN can give a metal moments that are too large, or that the real one lacks, and can choose the wrong order."], "structure": {"cell": {"a": 5.121, "b": 6.72, "c": 14.158}, "sites": [["Zr", "4g", 0, 0.2597, 0], ["Zr", "4i", 0, 0, 0.1736], ["Zr", "8l", 0, 0.2268, 0.3676], ["V", "2b", 0, 0.5, 0.5], ["Sn", "4j", 0.5, 0, 0.3109]], "relaxed_in": "r²SCAN", "starting_structure": "a calculated one from the Alexandria database"}, "values": {"plasma_frequency_eV": 2.29, "rms_fermi_velocity_1e5_m_per_s": 2.34, "resistivity_times_mean_free_path_1e-16_ohm_m2": 24.0, "lowest_plasma_frequency_eV": 2.13, "highest_plasma_frequency_eV": 2.58, "resistivity_times_mean_free_path_along_best_axis_1e-16_ohm_m2": 19.2, "resistivity_times_mean_free_path_along_worst_axis_1e-16_ohm_m2": 29.0, "spin_polarisation_of_current_percent": 1}, "ground_state": {"method": "r²SCAN", "program": "dft", "energy_above_hull_meV_per_atom": 91, "magnetic_order": "ferrimagnetic"}, "notes_on_the_results": {"notes": ["The plasma frequency is 2.58 eV along a, 2.14 along b and 2.13 along c, with a root mean square of 2.29.", "The resistivity times λ is 19.2 × 10⁻¹⁶ Ω m² along a, 26.0 along b and 29.0 along c, with a harmonic mean of 24.0.", "The mean plasma frequency is 1.63 eV for the majority spin and 1.61 eV for the minority spin, which add in squares. In these sums the two spins have 0.35 and 0.46 states per eV and atom, with root-mean-square velocities of 2.52 and 2.19 × 10⁵ m/s. With one relaxation time, the current's spin polarisation is 1%, in favour of the majority spin."]}, "run_times": {"this_property": ["r²SCAN single point with band energies, 5 runs (11 atoms, 432 k-points, spin-polarised): from 31 s (bands at 65 k-points) to 64 s (bands at 320 k-points) on 16 vCPUs, summing to 3.8 min.", "BoltzTraP2, band interpolation and Boltzmann transport, 3 runs (11 atoms): from 5 s (16 bands, 162 irreducible k-points) to 8 s (16 bands, 392 irreducible k-points) on 4 vCPUs (AMD EPYC), summing to 19 s.", "Together these used 62 vCPU-minutes."]}}